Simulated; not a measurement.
{"formula": "LiMgPdSn", "space_group": "F-43m", "property": "plasma frequency and Fermi velocity", "method": {"name": "r²SCAN", "program": "The DFT code and BoltzTraP2 26.3.1", "known_error": "In our tests on 28 metals, its plasma frequencies missed the measured ones by 13% in the median and were mostly too high, most of all in the magnets Fe and FeSn, at 1.7 and 2.6 times the measured."}, "notes": ["BoltzTraP2 interpolated the bands from 120 irreducible k-points. The sums over the Fermi surface are at 300 K, without spin–orbit coupling. The plasma frequency is Drude's, unscreened. All electrons are taken to have one mean free path λ, which isn't calculated. Correlations that make electrons heavier are left out."], "structure": {"cell": {"a": 6.46}, "sites": [["Li", "4a", 0, 0, 0], ["Mg", "4c", 0.25, 0.25, 0.25], ["Pd", "4b", 0.5, 0.5, 0.5], ["Sn", "4d", 0.75, 0.75, 0.75]], "relaxed_in": "r²SCAN", "starting_structure": "a measured one from the Crystallography Open Database"}, "values": {"plasma_frequency_eV": 6.6, "rms_fermi_velocity_1e5_m_per_s": 10.4, "resistivity_times_mean_free_path_1e-16_ohm_m2": 12.0}, "ground_state": {"method": "r²SCAN", "program": "dft", "energy_above_hull_meV_per_atom": 0, "magnetic_order": "none"}, "run_times": {"this_property": ["r²SCAN single point with band energies, 3 runs (4 atoms, 9×9×9 k-mesh): from 7 s (bands at 47 k-points) to 15 s (bands at 320 k-points) on 4 vCPUs (AMD EPYC), summing to 32 s.", "BoltzTraP2, band interpolation and Boltzmann transport, 2 runs (4 atoms, 3 bands): 6 s (47 irreducible k-points) and 7 s (120 irreducible k-points) on 4 vCPUs (AMD EPYC).", "Together these used 3.0 vCPU-minutes."]}}